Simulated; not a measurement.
{"formula": "Y4Mg3Ru", "space_group": "P4/mmm", "property": "Mössbauer parameters", "of": {"nucleus": "99Ru"}, "method": {"name": "r²SCAN", "program": "dft", "known_error": "In our tests its isomer shifts missed 11 measured ones by 0.06 mm/s on average, of a range of 1.9."}, "notes": ["The parameters are for atoms at rest. Velocities are for the γ ray of 89.4 keV. The coupling is eQVzz, for the excited level's tabulated quadrupole moment Q of +231 mb (Stone, IAEA, INDC(NDS)-0833, 2021).", "The hyperfine field rests on the calculated magnetic order, leaves out its orbital and dipolar parts, which can be as large, and isn't given as a value. In our tests on two oxides, with parallel spins, it was 0.9 and 2.9 times the measured one.", "The isomer shift is against Ru metal, from the density at the nucleus by a straight line that is fitted to the measured shifts of 11 sites. Four of those are complex ions, which we calculated in salts of our own choice. We haven't compared this nucleus's calculated couplings with measured ones.", "The gradients are those of the magnetic state, whose order, uneven filling of the orbitals or slight distortion can give a site a gradient or an asymmetry that the structure's symmetry forbids."], "caution": "The crystal's structure or ground state is in some doubt; see the notes after the results.", "structure": {"cell": {"a": 3.537, "c": 16.414}, "sites": [["Y", "2g", 0, 0, 0.1312], ["Y", "2g", 0, 0, 0.4021], ["Mg", "1c", 0.5, 0.5, 0], ["Mg", "2h", 0.5, 0.5, 0.2621], ["Ru", "1d", 0.5, 0.5, 0.5]], "relaxed_in": "r²SCAN", "starting_structure": "a calculated one from the Alexandria database"}, "values": {"sites": {"Ru": {"isomer_shift_mm_per_s": -0.11, "quadrupole_coupling_mm_per_s": 0.05, "Vzz_1e21_V_per_m2": 0.7, "asymmetry": 0, "Vzz_axis": "along c", "contact_hyperfine_field_T": null}}}, "ground_state": {"method": "r²SCAN", "program": "dft", "energy_above_hull_meV_per_atom": 21, "magnetic_order": "ferromagnetic", "kind_of_order_is_decided_in_this_method": false}, "notes_on_the_results": {"notes": ["At Ru the calculation gives a contact hyperfine field of −0.2 T, counted as positive along the crystal's net spin moment.", "By Löwdin's projections, Ru's d orbitals hold 7.52 electrons, and dxy + dx²−y² − (dxz + dyz)/2 − dz² is −0.10, with z along the axis of Vzz. These counts move charge from anions to cations, so they compare only between sites with like neighbours, and to about 0.03 electron. A positive imbalance makes Vzz more positive, but uneven p orbitals, which aren't counted, often outweigh it.", "The remaining notes are on the crystal's structure and ground state.", "The magnetic order is undecided, since the lowest states are too close to rank with confidence. DFT often gives a metal weak moments that the real one lacks, so this one's may not be real."]}, "run_times": {"this_property": ["r²SCAN single point with electric field gradients, 2 runs (8 atoms, spin-polarised): 28 s (900 k-points) and 42 s (1,944 k-points) on 16 vCPUs (AMD EPYC).", "r²SCAN single point (8 atoms, 400 k-points, spin-polarised): 62 s on 4 vCPUs (AMD EPYC).", "Together these used 23 vCPU-minutes."]}}